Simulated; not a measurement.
{"formula": "YbPd2Si2", "space_group": "I4/mmm", "property": "magnetic ground state among collinear orders", "method": {"name": "r²SCAN", "program": "dft", "known_error": "On compounds of Ce, Yb and the actinides in our tests, it told rightly whether a magnet has a net moment or is an antiferromagnet in 29 of 41, and gave moments to 30 of 43 that have no magnetic order."}, "notes": ["The moments are spins alone, and a site's is that within a sphere whose radius is about 0.4 of its atom's shortest bond.", "The values with spin–orbit coupling rest on a further run, with no atom moved and the spins started along c. All the others leave it out.", "r²SCAN binds trivalent Yb too weakly, by about 0.6 eV for each Yb atom beyond its usual error, and divalent YbCl₂ by 0.4, in our tests against measurement. It also puts Yb's filled 4f levels too high, which narrows the gap of a compound of divalent Yb or closes it."], "caution": "Some of these results are doubtful; see the notes after them.", "structure": {"cell": {"a": 4.141, "c": 9.893}, "sites": [["Yb", "2a", 0, 0, 0], ["Pd", "4d", 0, 0.5, 0.25], ["Si", "4e", 0, 0, 0.3822]], "relaxed_in": "r²SCAN", "starting_structure": "a calculated one from the Materials Project"}, "values": {"magnetic_order": "ferromagnetic", "kind_of_order_is_decided_in_this_method": false, "net_moment_μB_per_formula_unit": 0.28, "magnetisation_T": 0.039, "site_moments_μB": {"Yb": 0.27}, "spin_polarisation_at_fermi_level_percent": -50, "with_spin_orbit": {"net_spin_moment_μB_per_formula_unit": 0.11}, "without_it_on_the_same_k_points": {"net_spin_moment_μB_per_formula_unit": 0.0}, "list_of_orders": [{"order": "no moments", "energy_meV_per_magnetic_atom": -1.2}, {"order": "spins opposed in half of the Yb–Yb pairs at 4.13 Å and half at 5.76 Å (0.2 μB on Yb)", "energy_meV_per_magnetic_atom": -0.2}, {"order": "parallel spins", "energy_meV_per_magnetic_atom": 0}, {"order": "spins opposed in none of the Yb–Yb pairs at 4.13 Å and all at 5.76 Å", "energy_meV_per_magnetic_atom": 0.8}, {"order": "spins opposed in all of the Yb–Yb pairs at 4.13 Å and half at 5.76 Å", "energy_meV_per_magnetic_atom": 0.9}]}, "measured": ["Measurements find no magnetic order, by heat capacity and magnetic measurements, on a single crystal (Matsumoto et al., Journal of Physics Conference Series, 2015)."], "ground_state": {"method": "r²SCAN", "program": "dft", "energy_above_hull_meV_per_atom": 0}, "notes_on_the_results": {"notes": ["By their coarse meshes of k-points, the list's energies can be several meV off.", "The polarisation is averaged over about 0.1 eV, and is negative since it favours the minority spin.", "The magnetic order is undecided, since the lowest states are too close to rank with confidence. The values are for one of them. DFT often gives a metal weak moments that the real one lacks, so this one's may not be real.", "This is the lowest state found from five collinear starts. The list's distances and energies, per Yb, are from rougher runs with fewer k-points, on the structure relaxed from parallel spins. With the full k-points, and relaxed only where that promised a gain, the best other state lies 0.7 meV per Yb higher.", "Its states at the Fermi level have no value with spin–orbit coupling, since the ground state and the further runs with it and without it don't all have the same net moment, which may or may not be the coupling's doing."]}}